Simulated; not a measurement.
{"formula": "Sr2LaAgSe4", "space_group": "P2/m", "property": "electronic permittivity and Born charges", "method": {"name": "HSE06 perturbation theory, with the ions held, on the structure from r²SCAN+rVV10", "program": "dft", "known_error": "In our tests of HSE06 on 19 crystals without moments, the electronic permittivity was typically 2% from the measured one, and at worst 35% too low."}, "notes": ["The indices and the reflectance, at normal incidence, hold well below the gap and above the vibrations, and the polarisability is by Clausius and Mossotti's relation. A single permittivity is a mean over directions, and the single index and the reflectance follow from the mean electronic permittivity. The principal indices are listed lowest first, and the birefringence is their spread.", "Tensors have x along a and y in the plane of a and b, and a Born tensor is that of the atom at its site's listed position, with a row for each direction of the field. An element's sites are numbered in the structure's order.", "The structure's stability wasn't tested in HSE06.", "The remaining notes are on the crystal's structure and ground state.", "r²SCAN+rVV10 puts Cu's and Ag's filled d levels too high, so such a compound's gap is typically 0.6 to 1.1 eV too narrow, and can close."], "caution": "Some of these results are doubtful; see the notes after them.", "structure": {"cell": {"a": 7.376, "b": 4.361, "c": 7.502, "beta": 109.86}, "sites": [["Ag", "1a", 0, 0, 0], ["Sr", "1f", 0, 0.5, 0.5], ["Sr", "1g", 0.5, 0, 0.5], ["La", "1e", 0.5, 0.5, 0], ["Se", "2m", 0.2544, 0, 0.7573], ["Se", "2n", 0.2452, 0.5, 0.2365]], "relaxed_in": "r²SCAN+rVV10", "starting_structure": "a calculated one from the Alexandria database"}, "values": {"electronic_permittivity": 5.74, "refractive_index": 2.4, "principal_refractive_indices": [2.368, 2.409, 2.411], "birefringence": 0.043, "reflectance_below_the_gap": 0.169, "electronic_polarisability_Å3_per_formula_unit": 33.2, "electronic_permittivity_tensor": [[5.77, 0, -0.08], [0, 5.81, 0], [-0.08, 0, 5.64]], "born_charges_e": [{"site": "Ag", "mean": 1.51, "tensor": [[1.57, 0, 0.19], [0, 1.68, 0], [0.13, 0, 1.26]]}, {"site": "Sr1", "mean": 2.64, "tensor": [[2.72, 0, -0.05], [0, 2.34, 0], [-0.03, 0, 2.87]]}, {"site": "Sr2", "mean": 2.28, "tensor": [[1.84, 0, -0.05], [0, 2.3, 0], [0.01, 0, 2.71]]}, {"site": "La", "mean": 3.96, "tensor": [[4.07, 0, -0.48], [0, 4.28, 0], [-0.43, 0, 3.54]]}, {"site": "Se1", "mean": -2.59, "tensor": [[-2.2, 0, -0.33], [0, -3.02, 0], [-0.31, 0, -2.56]]}, {"site": "Se2", "mean": -2.61, "tensor": [[-2.9, 0, 0.53], [0, -2.29, 0], [0.47, 0, -2.63]]}]}, "ground_state": {"method": "r²SCAN+rVV10", "program": "dft", "energy_above_hull_meV_per_atom": 89, "magnetic_order": "none"}, "notes_on_the_results": {"notes": ["Those differ slightly, which adds to the error of any difference between the runs, and can by itself fail a check.", "The field's k-mesh was a little too coarse. So HSE06's response is corrected by two thirds of the change that r²SCAN shows from that mesh to a converged one, since HSE06's electronic permittivity changed by about that share in our tests. Uncorrected, the mean electronic permittivity is 5.57.", "Where the gap without exact exchange is narrow or closed, as it is here, HSE06's electronic permittivity can be far off."]}, "run_times": {"this_property": ["HSE06 single point (8 atoms, 16 k-points): 18 s on 16 vCPUs (Intel Xeon).", "HSE06 DFPT permittivity and Born charges with their ground state (8 atoms, 16 k-points): 3.8 min on 16 vCPUs (AMD EPYC).", "r²SCAN DFPT permittivity and Born charges with their ground state (8 atoms, 16 k-points): 2.8 min on 4 vCPUs (Intel Xeon).", "r²SCAN DFPT permittivity and Born charges with their ground state (8 atoms, 72 k-points, further k-points of its own for the field's response): 22 s on 16 vCPUs (AMD EPYC).", "Together these used 83 vCPU-minutes."]}}